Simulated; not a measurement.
{"formula": "Sc4Pb2N", "space_group": "I4/mmm", "property": "electric field gradients and quadrupole couplings", "method": {"name": "r²SCAN", "program": "dft", "known_error": "In our tests on 74 crystals, none a known magnet or with a U, 83 quadrupole couplings lay typically 10% from the measured ones, but small ones can be far off, and in four salts with nearly degenerate d orbitals Fe's Mössbauer splittings were mostly 1.6 to 3 times too large."}, "notes": ["The gradients are for atoms at rest. Vzz is the tensor's principal value of largest size. A coupling is the size of eQVzz/h, for the isotope's tabulated quadrupole moment Q (Stone, IAEA, INDC(NDS)-0833, 2021). A site's number counts its element's sites in the structure's order.", "Spin–orbit coupling is left out, which can move the gradients at and beside Pb. In our tests it moved some heavy elements' by next to nothing, and Bi's in Bi₂Se₃ by over half.", "We haven't compared a gradient at Pb with measurement, so the known error doesn't cover it.", "The gradients are those of the magnetic state, whose order, uneven filling of the orbitals or slight distortion can give a site a gradient or an asymmetry that the structure's symmetry forbids. Where it makes a site's atoms differ, the largest is given. An NQR line leaves out the hyperfine field of that order, which would split it."], "caution": "Some of these results are doubtful; see the notes after them.", "values": {"sites": {"Sc1": {"Vzz_1e21_V_per_m2": -7.73, "asymmetry": 0.21, "Vzz_axis": "at right angles to c (towards a neighbouring N)", "isotope": "45Sc", "quadrupole_coupling_size_MHz": 41.1, "highest_NQR_line_MHz": 8.78}, "Sc2": {"Vzz_1e21_V_per_m2": -3.53, "asymmetry": 0.0, "Vzz_axis": "along c (towards a neighbouring N)", "isotope": "45Sc", "quadrupole_coupling_size_MHz": 18.8, "highest_NQR_line_MHz": 4.03}, "Pb": {"Vzz_1e21_V_per_m2": -7.61, "asymmetry": 0.0}, "N": {"Vzz_1e21_V_per_m2": 1.44, "asymmetry": 0.0, "isotope": "14N", "quadrupole_coupling_size_MHz": 0.712, "highest_NQR_line_MHz": 0.534}}}, "structure": {"cell": {"a": 4.41, "c": 15.055}, "sites": [["Sc", "4c", 0, 0.5, 0], ["Sc", "4e", 0, 0, 0.1515], ["Pb", "4e", 0, 0, 0.3531], ["N", "2a", 0, 0, 0]], "relaxed_in": "r²SCAN", "starting_structure": "a calculated one from the Open Quantum Materials Database"}, "ground_state": {"method": "r²SCAN", "program": "dft", "energy_above_hull_meV_per_atom": 0, "magnetic_order": "ferromagnetic", "kind_of_order_is_decided_in_this_method": false}, "notes_on_the_results": {"notes": ["At Pb and N, a coarser mesh of k-points may change the gradient by up to a quarter, or by 0.04 × 10²¹ V/m² where it is small.", "The remaining notes are on the crystal's structure and ground state.", "The magnetic order is undecided, since the lowest states are too close to rank with confidence. DFT often gives a metal weak moments that the real one lacks, so this one's may not be real."]}, "run_times": {"this_property": ["r²SCAN single point with electric field gradients, 2 runs (7 atoms, spin-polarised): 23 s (2,700 k-points) and 32 s (1,200 k-points) on 16 vCPUs."]}}